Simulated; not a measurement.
{"material": "P6₃/mcm Ti₅Si₃(10-10) on Fd-3m LaNi₂(110)", "family": "joints between two conductors", "design": {"substrate": "LaNi2", "film": "Ti5Si3", "fit": 1}, "method": "One abrupt interface between two stoichiometric slabs in vacuum, at 0 K, with the film strained to the substrate. Indices are on the axes of each space group's standard setting. Each crystal was relaxed beforehand in r²SCAN+rVV10 in VASP. The learned potential PET-MAD ranked its faces and endings, and with D3 chose the arrangement, and but for magnetic metals and some other magnets set the film's thinning and inner displacements and each slab's far face, which DFT holds as they are. r²SCAN+rVV10 in our DFT code (PAW, 480 eV, dipole correction) relaxed up to 6 Å on each side of the interface, and the same atoms of each slab alone, for up to three pairs of endings. The values are those of the pair with the highest work of separation less the cost of its two cuts, which is the potential's less what the bare slabs gain in DFT.", "check_against_measurements": {"summary": "The works were compared with published values for 30 pairs. The 6 pairs of solid elements, whose values rest on estimated surface energies, were 0.27 J/m² off (root mean square), but the 24 of a metal on a carbide, nitride or boride, mostly measured as liquid drops and then raised by 28% (the median by which the solid metals' calculated surface energies exceed their liquids' measured surface tensions), were 1.3 J/m² too high on average, and their differences hardly beat predicting none (1.15 against 1.26 J/m²). The work functions of 41 faces, nearly all of elements, were 0.31 eV off, and 0.11 eV too low on average. Works between other compounds, and the distance, are unchecked. About a fifth of the library was added after this comparison: most of its magnets, ordered alloys and semimetals, every crystal of over 24 atoms, and those with Pr, Nd or a noble gas.", "properties": {"work of separation": {"bar": "missed, with an error in a change of 1.18 J/m², against a bar of 0.45 and 1.44 for predicting no change", "least_change_taken_as_resolved": "1.45 J/m²"}, "contact potential": {"bar": "missed, with an error in a change of 0.41 eV, against a bar of 0.30 and 0.82 for predicting no change", "least_change_taken_as_resolved": "0.45 eV"}}}, "warnings": ["Nothing tests how far the two crystals would react in time, or whether this interface could be grown. Other faces, endings or oxygen contents can give very different values."], "caution": "Some of these results are doubtful; see the notes after them.", "substrate": {"formula": "LaNi2", "space_group": "Fd-3m", "lattice_lengths_A": [7.277, 7.277, 7.277], "face": "(110)", "cells_in_the_ending": 1, "outer_planes_before_relaxing": "Ni₂, La₂Ni₂ at 1.3 Å, Ni₂ at 2.6 Å", "on_the_relaxed_bare_face": "each element's outermost atom lies at a depth of 0.0 Å for La and 0.8 Å for Ni", "bare_work_function_eV": 2.74}, "film": {"formula": "Ti5Si3", "space_group": "P6_3/mcm", "lattice_lengths_A": [7.44, 7.44, 5.104], "face": "(10-10)", "cells_in_the_ending": 1, "outer_planes_before_relaxing": "Ti₂, Ti₂ at 0.5 Å, Si₂ at 0.9 Å, Si₂ at 2.3 Å", "on_the_relaxed_bare_face": "each element's outermost atom lies at a depth of 0.0 Å for Ti and 0.7 Å for Si", "note": "The lattice lengths are the unstrained crystal's, and the bare levels the strained film's.", "bare_work_function_eV": 3.76}, "fit": "1 cell of Ti₅Si₃(10-10) on 1 of LaNi₂(110), with [0001] along [1-10], in 37.4 Å² and 62 atoms; the film is strained by +0.8% and −2.2% in the plane and +0.9% along its normal", "values": {"work_of_separation_J_per_m2": 3.96, "shortest_distance_across_A": 2.21, "contact_potential_eV": 1.02}, "standard_errors": {}, "definitions": {"work_of_separation_J_per_m2": "The energy to part the interface into two relaxed slabs, with the film still strained.", "shortest_distance_across_A": "The shortest distance between an atom of the substrate and one of the film.", "contact_potential_eV": "The film's work function less the substrate's, on the bare faces that join."}, "search": ["the learned potential PET-MAD, with D3's dispersion, relaxed 48 placings of 6 pairs of endings, and has a work of separation of 4.11 J/m² for this one", "LaNi₂ ends, before relaxing and in one cell of its face, in Ni₂, La₂Ni₂ at 1.3 Å, Ni₂ at 2.6 Å", "Ti₅Si₃ ends, before relaxing and in one cell of its face, in Ti₂, Ti₂ at 0.5 Å, Si₂ at 0.9 Å, Si₂ at 2.3 Å"], "other_endings": ["in the same DFT with Ti₅Si₃ ending in Ti₂Si₂, Ti₂ at 1.6 Å, Ti₂ at 2.1 Å, Si₂ at 2.5 Å, which ranks 0.44 J/m² behind: contact potential +1.26 eV and work of separation 3.53 J/m², with a bare work function of 4.00 eV for Ti₅Si₃ and Si–Ni nearest across (its joined cell's furthest atom, of La, moved 0.60 Å; less sure, for a rearranged bare slab)", "in the same DFT with Ti₅Si₃ ending in Si₂, Ti₂ at 0.4 Å, Ti₂ at 0.9 Å, Ti₂Si₂ at 2.5 Å, which ranks 0.58 J/m² behind: contact potential +1.90 eV and work of separation 3.35 J/m², with a bare work function of 4.64 eV for Ti₅Si₃ and Si–Ni nearest across (its joined cell's furthest atom, of Ni, moved 0.31 Å; less sure, for a rearranged bare slab)"], "bonding": "shortest distance across 2.21 Å (Si–Ni, the film's atom first); contacts within 1.17 times their covalent radii and 0.7 Å of both atoms' shortest: Si–Ni 5.3 per nm² at 2.21 Å, Ti–Ni 26.7 per nm² at 2.74–2.83 Å, Ti–La 16.0 per nm² at 3.06–3.36 Å", "structure": {"cell_A": [[5.145, 0.0, 0.0], [0.0, 7.277, 0.0], [0.0, 0.0, 38.4]], "symbols": "La La Ni Ni Ni Ni La La Ni Ni Ni Ni La La Ni Ni Ni Ni La La Ni Ni Ni Ni La La Ni Ni Ni Ni Ti Ti Si Si Ti Ti Ti Ti Si Si Si Si Ti Ti Ti Ti Ti Ti Si Si Ti Ti Ti Ti Si Si Si Si Ti Ti Ti Ti", "substrate_atoms": 30, "positions_from_the_learned_potential_A": [[0.01, 5.8, 7.12], [2.58, 3.31, 7.13], [3.87, 0.9, 7.66], [1.29, 0.91, 7.65], [2.58, 6.25, 8.57], [0.01, 2.84, 8.58], [2.59, 1.86, 10.0], [0.01, 7.23, 10.0], [1.29, 4.55, 9.77], [3.86, 4.55, 9.77], [0.01, 2.77, 11.19], [2.58, 6.32, 11.19], [0.0, 5.46, 12.47], [2.57, 3.64, 12.47], [3.86, 0.91, 12.47], [1.29, 0.91, 12.47], [2.58, 6.36, 13.74], [0.0, 2.72, 13.74], [2.58, 1.78, 15.0], [0.01, 0.01, 15.03], [1.28, 4.54, 15.0], [3.85, 4.54, 14.99], [5.14, 2.69, 16.29], [2.57, 6.39, 16.29], [5.14, 5.46, 17.52], [2.57, 3.6, 17.5], [3.84, 0.9, 17.69], [1.27, 0.9, 17.69], [2.56, 6.43, 18.82], [5.14, 2.65, 18.82], [2.55, 6.38, 31.16], [5.13, 2.7, 31.15], [2.55, 3.78, 31.28], [5.12, 5.31, 31.28], [2.55, 1.84, 29.68], [5.12, 7.24, 29.68], [3.84, 4.54, 29.12], [1.26, 4.54, 29.13], [5.12, 2.31, 28.71], [2.55, 6.77, 28.72], [2.55, 3.11, 27.34], [5.12, 5.96, 27.34], [3.84, 0.9, 26.93], [1.26, 0.9, 26.93], [5.13, 3.62, 26.43], [2.55, 5.47, 26.43], [2.55, 2.77, 24.8], [5.12, 6.31, 24.8], [2.55, 0.13, 24.81], [5.12, 1.67, 24.81], [2.55, 5.44, 23.21], [5.12, 3.64, 23.22], [3.83, 0.9, 22.68], [1.26, 0.9, 22.68], [5.13, 5.97, 22.25], [2.55, 3.11, 22.25], [2.54, 6.74, 21.0], [5.11, 2.34, 21.0], [3.84, 4.55, 20.48], [1.26, 4.53, 20.48], [5.12, 0.06, 19.94], [2.54, 1.74, 19.94]], "relaxed_positions_A": [[0.01, 5.8, 7.12], [2.58, 3.31, 7.13], [3.87, 0.9, 7.66], [1.29, 0.91, 7.65], [2.58, 6.25, 8.57], [0.01, 2.84, 8.58], [2.59, 1.86, 10.0], [0.01, 7.23, 10.0], [1.29, 4.55, 9.77], [3.86, 4.55, 9.77], [0.01, 2.77, 11.19], [2.58, 6.32, 11.19], [0.0, 5.46, 12.47], [2.57, 3.64, 12.47], [3.86, 0.91, 12.47], [1.29, 0.91, 12.47], [2.57, 6.37, 13.75], [-0.0, 2.72, 13.75], [2.57, 1.78, 15.02], [-0.0, 0.03, 15.03], [1.28, 4.54, 15.01], [3.86, 4.54, 15.01], [5.14, 2.7, 16.3], [2.57, 6.38, 16.3], [5.14, 5.5, 17.56], [2.57, 3.58, 17.55], [3.85, 0.9, 17.71], [1.28, 0.9, 17.71], [2.57, 6.43, 18.86], [5.14, 2.65, 18.86], [2.55, 6.38, 31.22], [5.13, 2.71, 31.22], [2.56, 3.78, 31.35], [5.12, 5.31, 31.35], [2.55, 1.84, 29.74], [5.12, 7.24, 29.74], [3.84, 4.54, 29.19], [1.27, 4.54, 29.19], [5.13, 2.31, 28.78], [2.55, 6.77, 28.78], [2.56, 3.12, 27.4], [5.13, 5.97, 27.4], [3.84, 0.9, 26.99], [1.27, 0.9, 26.99], [5.13, 3.62, 26.49], [2.55, 5.47, 26.5], [2.55, 2.76, 24.85], [5.13, 6.32, 24.85], [2.55, 0.12, 24.86], [5.13, 1.68, 24.86], [2.56, 5.43, 23.26], [5.13, 3.65, 23.26], [3.84, 0.9, 22.72], [1.27, 0.91, 22.72], [5.14, 5.97, 22.28], [2.56, 3.11, 22.28], [2.54, 6.74, 21.05], [5.12, 2.34, 21.05], [3.84, 4.55, 20.51], [1.27, 4.53, 20.51], [5.12, 0.07, 19.99], [2.55, 1.73, 19.99]], "largest_force_eV_per_A": 0.012}, "notes_on_the_results": {"warnings": ["Alone, the slab of LaNi₂ has rearranged, moving an atom of La by 2.1 Å. Its bare levels are that slab's, and the work is measured against it."]}, "run_times": ["structure search with the learned potential PET-MAD and D3 (62 atoms): 224 s on 16 vCPUs (AMD EPYC).", "r²SCAN+rVV10 relaxation of a slab in our DFT code, 6 runs (32 to 62 atoms): 25 to 107 s each on 16 vCPUs (AMD EPYC).", "r²SCAN+rVV10 single point of a slab in our DFT code, 6 runs (32 to 62 atoms): 26 to 182 s each on 16 vCPUs (AMD EPYC, Intel Xeon).", "r²SCAN+rVV10 relaxation of a slab in our DFT code (30 atoms): 88 s on 16 vCPUs (AMD EPYC).", "r²SCAN+rVV10 single point of a slab in our DFT code (30 atoms): 112 s on 16 vCPUs (AMD EPYC)."]}